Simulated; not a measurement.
{"formula": "TiCoRhGe", "space_group": "F-43m", "property": "magnetic ordering temperature, exchange couplings and magnons", "method": {"name": "r²SCAN linear response, with a classical Monte Carlo", "program": "The DFT code and UppASD 6.0.2"}, "notes": ["These values belong to the calculated collinear order, which may well not be the real one, and another order would have others.", "The spins are turned slightly, with all the electrons free to relax, and the energy is mapped on E = −Σ J e·e over pairs of unit vectors, so a positive J favours parallel spins.", "The Curie–Weiss temperature is much rougher than an ordering temperature, and can have the wrong sign where couplings compete.", "A coupling's neighbours are the number of such pairs that an atom of its first site has, on average.", "The remaining notes are on the crystal's structure and ground state.", "r²SCAN puts the magnetic metals Cr, Fe and Co too low in energy beside many of their compounds, so one that has been made can seem unstable, most of all where that element is among its competing phases.", "r²SCAN can give a metal moments that are too large, or that the real one lacks, and can choose the wrong order."], "caution": "Some of these results are doubtful; see the notes after them.", "values": {"curie_temperature_K": 220, "mean_field_temperature_K": 248, "curie_weiss_temperature_K": 248, "model_keeps_the_order": true, "magnon_bandwidth_meV": 73, "spin_wave_stiffness_meV_Å2": 313, "exchange_stiffness_pJ_per_m": 4.7, "mean_spins_with_what_they_induce_μB": {"Co": 2.0}, "chief_couplings": [{"pair": "Co–Co", "distance_Å": 4.24, "neighbours": 12, "J_meV": 3.42}, {"pair": "Co–Co", "distance_Å": 5.99, "neighbours": 6, "J_meV": 1.55}, {"pair": "Co–Co", "distance_Å": 7.34, "neighbours": 24, "J_meV": 0.49}]}, "structure": {"cell": {"a": 5.991}, "sites": [["Ti", "4a", 0, 0, 0], ["Co", "4c", 0.25, 0.25, 0.25], ["Rh", "4d", 0.75, 0.75, 0.75], ["Ge", "4b", 0.5, 0.5, 0.5]], "relaxed_in": "r²SCAN", "starting_structure": "a calculated one from the Alexandria database"}, "ground_state": {"method": "r²SCAN", "program": "dft", "energy_above_hull_meV_per_atom": 34, "magnetic_order": "ferromagnetic"}, "notes_on_the_results": {"notes": ["In this calculation it is a metal. The moment on Rh (0.31 μB) counts as induced, and not as a spin. Induced moments are by Hirshfeld's partitioning.", "All of one atom's couplings add up to: Co +64.2 meV. The model fades them out between 12 and 24 Å, and each sum is of the faded ones, though the chief couplings are given whole.", "In the model this order is stable against every small turn, so no spiral, canting or other order lies lower.", "The magnons are from linear spin-wave theory without anisotropy. The higher magnons would be broadened by the electrons' spin flips.", "The response is on a k-mesh of 1,728 points, with a smearing of 0.1 eV.", "A metal's distant couplings converge slowly. In our test on 142 metals of up to 16 atoms, by the force theorem, a k-mesh 1.5 times as fine, with the couplings faded out by 36 Å, changed the mean-field temperature by a median 1%. It changed those stiffnesses and magnon speeds that we would give as values by a median 3%, and one in ten by over 14%, and it reversed the order's stability against small turns in 9 of the metals.", "The remaining notes are on the crystal's structure and ground state.", "The crystal's relaxation moved far from the starting structure.", "The crystal's relaxation began in space group I-4m2 with 4 atoms in the primitive cell, and ended within 0.03 Å of the higher symmetry of space group F-43m."]}, "run_times": {"this_property": ["r²SCAN single point (4 atoms, 7×7×7 k-mesh, spin-polarised, light settings): 9 s on 4 vCPUs (Intel Xeon).", "r²SCAN single point with exchange couplings (4 atoms, 12×12×12 k-mesh, spin-polarised): 10 min on 4 vCPUs (Intel Xeon).", "UppASD, classical Heisenberg Monte Carlo temperature scan with the model's ground state and spin waves (1 spin and 530 couplings per cell, supercells of some thousands of spins): 5.2 min on 2 vCPUs (AMD EPYC).", "Together these used 52 vCPU-minutes."]}}